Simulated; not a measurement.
{"formula": "ScCoPtAl", "space_group": "F-43m", "property": "optical response and colour of a metal", "method": {"name": "r²SCAN", "program": "dft", "known_error": "In our tests on 21 metals, its reflectance near 633 nm missed the measured one by 4 percentage points in the median, but by 19 to 28 in copper, TiN and AuAl₂, and in an earlier test by 38 in VN."}, "notes": ["The spectrum is that of independent particles, without local fields or spin–orbit coupling. The free electrons' damping isn't calculated, but taken as 0.1 eV. The transitions between bands are smeared by 0.1 eV, and their lifetimes, which would smooth peaks and dips, are left out.", "A reflectance is a flat surface's at normal incidence, and the colour is that of its mirror reflection in daylight. They and ε are means over polarisations. The film is free-standing and has that mean ε, and the sunlight is AM1.5G. The sphere is far smaller than the wavelength, and a value for a range is a mean over photon energy. The dip is the lowest clear local minimum from 390 to 750 nm, and its place is only rough.", "These are the figures of the magnetic order that is given, and can change much with that order. The plasma energy and colour can be far off if the moments are false. Its magnetic order, with its orbitals, has less symmetry than the structure, and so adds to any difference between polarisations. Domains, or warmth, would average that part out.", "The lowest plasmon is taken as the first energy at which ε₁ rises through zero with an ε₂ under 2, or under 5 if that zero is sharp. The strongest peak of energy loss can lie far higher. Over 8 eV ε₁ often grazes zero, so the plasmon can be many eV wide, and another zero could have counted. Its energy hasn't been tested against measurement.", "The remaining notes are on the crystal's structure and ground state.", "r²SCAN puts the magnetic metals Cr, Fe and Co too low in energy beside many of their compounds, so one that has been made can seem unstable, most of all where that element is among its competing phases.", "r²SCAN can give a metal moments that are too large, or that the real one lacks, and can choose the wrong order."], "values": {"unscreened_plasma_energy_of_free_electrons_eV": 4.1, "lowest_plasmon_eV": 15.42, "interband_onset_eV": null, "reflectance_percent": {"450 nm": 42, "550 nm": 46, "633 nm": 48, "650 nm": 50}, "permittivity_at_633_nm": {"ε1": 3.0, "ε2": 17}, "dip_in_reflectance": {"wavelength_nm": 580, "reflectance_percent": 46}, "interband_ε2": {"0.5 eV": 40, "0.75 eV": 10, "1 eV": 7.9, "1.25 eV": 20, "1.5 eV": 22, "2 eV": 16, "3 eV": 12, "5 eV": 11}, "colour_CIELAB": {"L*": 74, "a*": -3, "b*": 3, "C*": 4}, "sunlight_absorbed_by_an_opaque_piece_percent": 49, "daylight_through_a_10_nm_film_percent": 27, "width_of_hyperbolic_range_eV": null, "absorption_of_a_small_sphere_in_water_um2_per_um3": {"400 to 700 nm": 15, "700 to 1350 nm": 5.6}, "mean_interband_ε2_from_800_to_2500_nm": 16}, "structure": {"cell": {"a": 6.199}, "sites": [["Sc", "4a", 0, 0, 0], ["Co", "4c", 0.25, 0.25, 0.25], ["Pt", "4d", 0.75, 0.75, 0.75], ["Al", "4b", 0.5, 0.5, 0.5]], "relaxed_in": "r²SCAN", "starting_structure": "a calculated one from the Open Quantum Materials Database"}, "ground_state": {"method": "r²SCAN", "program": "dft", "energy_above_hull_meV_per_atom": 27, "magnetic_order": "antiferromagnetic"}, "notes_on_the_results": {"notes": ["The free electrons' plasma energy is 4.10 eV (4.2 at 25° from b, 4.2 at 25° from a and 3.9 along c). The mean ε₁ first rises through zero at 0.93 eV, but with an ε₂ of 8.9 that is too damped to count as a plasmon. The lowest zero that is sharp, or has little loss, is the plasmon at 15.42 eV.", "Up to 8 eV, the mean ε₂ of the transitions between bands has local peaks of 22 at 1.6 eV, 12 at 4.3 eV and 11 at 6.7 eV. It is already over 1 at 0.3 eV, the lowest energy that is looked at, so no onset is given. A clear window, in which it stays under 1 just above the plasmon, is looked for only where the plasmon lies under 5 eV.", "Between 0.5 and 5 eV, a small sphere of it in water absorbs with its most prominent peak at 0.90 eV, where its cross-section for each volume is 8.7 μm² per μm³ and ε is −5.7 + 10i for the polarisation that absorbs most. By 5 eV that cross-section has risen further, to 44. The sphere's plasmon needs ε₁ near −3.5 and a small ε₂.", "From 3.16 eV to 3.29 eV, ε₁ is negative for one polarisation and positive for another, and that is the widest of several such stretches. But to count as hyperbolic it has to be larger in size than ε₂ in both, and no such range is 0.05 eV wide. Within that stretch it comes nearest at 3.24 eV, where ε is −0.20 + 12i along c and 2.6 + 11i along a.", "The order of its spins splits polarisations that the structure makes alike, so its contrast between polarisations and any hyperbolic range may owe something to that order, and aren't given as values."]}, "run_times": {"this_property": ["r²SCAN single point with independent-particle optics (8 atoms, 2,048 k-points, 117 bands, k·p interpolation between the k-points, spin-polarised): 63 s on 16 vCPUs (AMD EPYC)."]}}